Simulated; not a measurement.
{"what": "the Ti 2p and C 1s XPS lines at a defect", "defect": "interstitial H", "place": "4.0 Å inside the electrode from interface 1", "stack": "amorphous HfO₂ between Ti₃AlC(001) electrodes", "series": ["XPS lines: Interstitial H, in a stack of amorphous HfO₂ between Ti₃AlC(001) electrodes, by its depth", "XPS lines: Interstitial H inside the electrode, for amorphous HfO₂ between electrodes, by the electrode"], "model": "The clean cell has 285 atoms and an area of 139 Å², with sides of 11.8 and 11.8 Å. It repeats the electrode and the oxide with no vacuum, so it's a shorted capacitor with two interfaces, whose outer planes of metal are 18.5 Å apart. The electrode is 5 atomic planes of cubic antiperovskite Ti₃AlC(001), ending in its planes of Ti and Al, as a stand-in for TiAlC. It has r²SCAN's lattice. The oxide has its exact formula, with no further oxygen for the electrode. So thin a glass lies partly in layers along the electrodes. The learned potential PET-MAD melted the oxide and cooled it over 19 ps to its bulk's density, with springs that kept the electrode whole and the layers from mixing. r²SCAN took the lowest of 3 such stacks, tried 14 local disturbances on it (none of the last round lowered it by over 0.06 eV), and relaxed its atoms and period. It is one model, and a real interface has many structures. A barrier comes from a straight line through the oxide's inner potentials, extended towards the metal, though in a glass they can bend. ", "method": "XPS binding energies by ΔSCF in VASP 6.6.1, with plane waves to 420 eV and PAW potentials, in the meta-GGA r²SCAN, the meta-GGA LAK and the GGA PBEsol, each self-consistent. A binding energy is the total energy with one core electron taken from one atom, less the ground state's, with the atoms held. The valence electrons relax about the hole. The hole is spherical and has no spin, and the other core electrons are frozen, so there are no multiplets, spin–orbit splittings, satellites or widths. The structures were relaxed beforehand in our DFT code's r²SCAN. The runs have the one k-point (¼, ¼, 0), 0.2 eV of Gaussian smearing and no spin. The electron goes to the Fermi level, so the cell stays neutral. The hole's periodic images are removed by this study's own model of a Gaussian charge between grounded plates, with the oxide's calculated optical permittivity. The metal's electrons screen the hole, partly on its own atom, whose gain is counted in the bands within about 1 eV of the Fermi level. Holes are made only in the metal and within about 5.5 Å of it, since in so small a cell a further one and its images can pull the oxide's conduction band down to the Fermi level. The defect has the lowest form that a search found near its site, from starts that were built by rule or proposed by learned potentials. It's named as it was built, and its bonds show what it became. Only a few of the added and near atoms have a hole. Most near ones were picked for a bond to an added atom or for the largest change of their potential in our DFT code, so they aren't typical. The Fermi level sets its charge. Its own images are removed by that model too, with the static permittivity and a charge that is fitted to the far atoms' levels. The PAW files are Al_GW, C, H, Hf_sv_GW, O and Ti_sv. Where mixing didn't settle, a run went on by direct minimisation, and any error from FEXCP is that first try's.", "known_errors": "Against measurements, this study's HSE06 values (r²SCAN's at metals) were off on average by 0.32 eV (28.4%) in 55 shifts of atoms at interfaces or defects (with the right sign in 50 of the 51 of 0.3 eV or more), 0.33 eV (12.1%) in 16 shifts between layers (with the right sign in 16 of the 16 of 0.3 eV or more) and 0.42 eV (42% of a typical shift of 1 eV) in 38 lines counted from another element's or from a metal's Fermi level. Our marks are 25% with nine right signs in ten for each of the first two groups, and 0.5 eV for the third. By those, the first misses. Without GeO₂'s values, whose miss led us to change Ge's PAW file, the first group was 0.29 eV (26.6%) off, and the first misses. 49 more measured values have no calculated one. A measured peak's assignment to a bonding is itself often inferred, and some were measured on another shell, as Ga's and Ge's 3d. As a test of the frozen core, HSE06's shifts between gas molecules were set against all-electron ΔSCF in PySCF: Ti 2p was, in one shift, 0.29 eV (7%) too large; C 1s was, on average over 6 shifts, 0.09 eV (2%) off, mostly too large. The oxide's binding energies include this model's interface dipole, and are probably too high: against 18 measurements, such stacks' barriers for electrons in our DFT code's HSE06 were 0.8 eV off on average (25%) with oxidised interfaces and 1.3 eV (42%) with stoichiometric ones, mostly too low. In r²SCAN, in two stacks on Ru, a 4 × 4 mesh of k-points lowered the metal's line by 0.12 to 0.13 eV, which can be most of a metal atom's shift, and six of the oxide's by up to 0.06 eV (6% of a shift of 1 eV). In four stacks, twice the area moved eight of the oxide's lines by −0.07 to +0.12 eV. It raised most those whose hole draws part of an electron into the oxide, as happens where the barrier is low. ", "notes": ["With spin, our DFT code's r²SCAN gives some of the clean stack's atoms moments of up to 0.6 μB, which these runs lack."], "conventions": "A shift is positive where the binding energy is higher, and counts from a layer's mean line in the clean stack: Ti 2p and C 1s from that of the electrode. A mean line is that of the layer's regular inner atoms, with their mean initial state and the mean screening of up to three of them. In the oxide they are those 3 to 5.5 Å from the metal, which screens them more than it would a thick film, and so unevenly that this zero is uncertain by a few tenths of an eV. A shift's initial-state part is that of the core's Kohn–Sham level in the ground state, and its final-state part is the rest, which comes from how the hole is screened. Each binding energy is calculated as a difference from the same line in a gas, and put on an absolute scale by the measured Ti 2p₃/₂ at 465.4 eV in TiCl₄ (as given in Kahk, Faraday Discuss., 236, 364, 2022) and C 1s at 290.91 eV in CH₄ (as given in Huang, J. Chem. Theory Comput., 20, 7990, 2024). A shift uses no measured value. Bader charges are our DFT code's, in r²SCAN, without the hole. Atoms keep their numbers in the clean stack. A depth counts from the plane that divides two layers, which an interface's own atoms can lie on either side of. Added atoms follow the last. A change is an atom's binding energy with the defect, less its own in the clean stack. Places in Å count from the defect's centre, with z across the layers.", "mean_lines_of_the_clean_stack": [{"line": "Ti 2p", "layer": "electrode", "inner_atoms": 17, "of_which_a_hole_counts_in_the_mean": 1, "shift_eV": "the zero", "Ti 2p₃/₂ binding energy from the Fermi level, eV": {"r²SCAN": 454.23, "LAK": 454.17, "PBEsol": 454.62}, "standard_deviation_of_their_initial_state_shifts_in_PBEsol_eV": 0.08}, {"line": "C 1s", "layer": "electrode", "inner_atoms": 16, "of_which_a_hole_counts_in_the_mean": 1, "shift_eV": "the zero", "C 1s binding energy from the Fermi level, eV": {"r²SCAN": 282.1, "LAK": 282.11, "PBEsol": 282.45}, "standard_deviation_of_their_initial_state_shifts_in_PBEsol_eV": 0.03}], "the_same_atoms_in_the_clean_stack": [{"atom": "Ti32", "place": "2.2 Å into the electrode from the electrode's outer plane at interface 2", "bonds_angstrom": {"C24": 2.061, "C33": 2.073, "Al51": 2.84, "Al9": 2.854, "Al49": 2.907, "Al11": 2.985}, "bader_charge": 1.25, "Ti 2p shift, eV": {"r²SCAN": -0.04, "LAK": -0.04, "PBEsol": -0.03}, "parts_of_PBEsol's_shift_eV": {"initial_state": -0.03, "final_state": 0.0}, "Ti 2p₃/₂ binding energy from the Fermi level, eV": {"r²SCAN": 454.19, "LAK": 454.13, "PBEsol": 454.59}}, {"atom": "C73", "place": "2.0 Å into the electrode from the electrode's outer plane at interface 1", "bonds_angstrom": {"Ti72": 2.077, "Ti79": 2.078, "Ti74": 2.092, "Ti50": 2.1, "Ti71": 2.104, "Ti90": 2.127}, "bader_charge": -2.31, "C 1s shift, eV": {"r²SCAN": 0.04, "LAK": 0.04, "PBEsol": 0.04}, "parts_of_PBEsol's_shift_eV": {"initial_state": 0.05, "final_state": -0.01}, "C 1s binding energy from the Fermi level, eV": {"r²SCAN": 282.13, "LAK": 282.15, "PBEsol": 282.49}}], "with_the_defect": [{"place": "4.0 Å into the electrode from the electrode's outer plane at interface 1", "new_bonds_angstrom": {"Ti32–H286": 1.96, "Ti44–H286": 2.22, "Ti50–H286": 2.13, "Ti72–H286": 2.05}, "atoms_with_a_hole": [{"atom": "Ti32", "which": "bonded to the added H", "place": "2.2 Å into the electrode from the electrode's outer plane at interface 2", "bonds_angstrom": {"H286": 1.964, "C24": 2.066, "C33": 2.074, "Al9": 2.861, "Al11": 2.987}, "bader_charge": 1.29, "Ti 2p shift, eV": {"r²SCAN": -0.08, "LAK": -0.09, "PBEsol": -0.06}, "parts_of_PBEsol's_shift_eV": {"initial_state": -0.07, "final_state": 0.01}, "Ti 2p₃/₂ binding energy from the Fermi level, eV": {"r²SCAN": 454.15, "LAK": 454.08, "PBEsol": 454.55}, "change_eV": {"r²SCAN": -0.04, "LAK": -0.05, "PBEsol": -0.03}, "parts_of_PBEsol's_change_eV": {"initial_state": -0.04, "final_state": 0.01}}, {"atom": "C73", "which": "2.9 Å from the defect's centre", "place": "2.0 Å into the electrode from the electrode's outer plane at interface 1", "bonds_angstrom": {"Ti79": 2.074, "Ti72": 2.079, "Ti74": 2.096, "Ti50": 2.099, "Ti71": 2.106, "Ti90": 2.123}, "bader_charge": -2.3, "C 1s shift, eV": {"r²SCAN": 0.07, "LAK": 0.07, "PBEsol": 0.07}, "parts_of_PBEsol's_shift_eV": {"initial_state": 0.08, "final_state": -0.01}, "C 1s binding energy from the Fermi level, eV": {"r²SCAN": 282.16, "LAK": 282.18, "PBEsol": 282.52}, "change_eV": {"r²SCAN": 0.03, "LAK": 0.03, "PBEsol": 0.03}, "parts_of_PBEsol's_change_eV": {"initial_state": 0.03, "final_state": 0.0}}], "near_atoms_angstrom": {"H286": [0.0, 0.0, 0.0], "Ti32": [0.12, 0.11, -1.96], "Al51": [-1.37, -1.42, -0.01], "Ti72": [0.17, 0.12, 2.03], "Ti50": [-1.48, 1.53, 0.0], "Ti44": [1.64, -1.5, 0.02], "Al49": [1.74, 1.67, -0.03], "C24": [1.62, -1.31, -2.05], "C73": [-1.29, 1.6, 2.09], "C33": [-1.31, 1.6, -2.08], "C64": [1.63, -1.33, 2.09], "Ti74": [-2.71, 0.06, 2.22], "Ti25": [0.15, -2.82, -2.16], "Ti65": [0.14, -2.81, 2.21], "Ti71": [0.19, 3.08, 1.85], "Ti34": [-2.82, 0.15, -2.26], "Ti31": [0.2, 3.08, -1.91]}, "PBEsol's initial-state changes of the near atoms' lines, with no hole, eV": {"Ti32 2p": -0.04, "Al51 2p": 0.31, "Ti72 2p": 0.0, "Ti50 2p": -0.01, "Ti44 2p": -0.02, "Al49 2p": 0.15, "C24 1s": 0.02, "C73 1s": 0.03, "C33 1s": 0.02, "C64 1s": 0.02, "Ti74 2p": 0.01, "Ti25 2p": 0.0, "Ti65 2p": 0.01, "Ti71 2p": 0.01, "Ti34 2p": 0.0, "Ti31 2p": 0.01}}], "agreement_of_the_functionals_on_the_changes": {"margin": 0.1, "all methods": {"on_each_atom's_sign": {"agree": 0, "disagree": 0, "too_close_to_tell": 2}, "on_each_pair's_order": {"agree": 0, "disagree": 0, "too_close_to_tell": 1}}, "LAK against r²SCAN": {"on_each_atom's_sign": {"agree": 0, "disagree": 0, "too_close_to_tell": 2}, "on_each_pair's_order": {"agree": 0, "disagree": 0, "too_close_to_tell": 1}, "mean_difference": -0.005, "mean_absolute_difference_as_percent_of_the_mean_size": null, "mean_absolute_difference_in_changes_between_atoms_as_percent_of_their_mean_size": null}, "PBEsol against r²SCAN": {"on_each_atom's_sign": {"agree": 0, "disagree": 0, "too_close_to_tell": 2}, "on_each_pair's_order": {"agree": 0, "disagree": 0, "too_close_to_tell": 1}, "mean_difference": 0.005, "mean_absolute_difference_as_percent_of_the_mean_size": null, "mean_absolute_difference_in_changes_between_atoms_as_percent_of_their_mean_size": null}}, "median minutes for one hole on 32 CPUs, with each functional starting from the last one's orbitals": {"PBEsol": 22.4, "r²SCAN": 16.5, "LAK": 13.4}, "run_times": ["single points of the ground state in VASP, in PBEsol, then r²SCAN, then LAK, 2 runs (285 to 286 atoms): 2,207 to 4,732 s each on 32 vCPUs (AMD EPYC).", "single points with a core hole in VASP, in PBEsol, then r²SCAN, then LAK, 6 runs (285 to 286 atoms): 2,163 to 3,794 s each on 32 vCPUs (AMD EPYC, Intel Xeon)."]}